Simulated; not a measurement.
{"formula": "NiPtSi2", "space_group": "P2_1/m", "property": "core-level binding energy in X-ray photoemission", "of": {"line": "Ni 2p3/2"}, "method": {"name": "HSE06 without the valence electrons' spin–orbit coupling, with a core electron lifted to the Fermi level on one atom in a supercell of 32 atoms, and the valence electrons relaxed (ΔSCF)", "program": "dft", "known_error": "In our tests without moments, this calculation in HSE06 put 15 measured lines of elements past Ti too low by 0.4 to 2.8 eV, so only differences between one element's crystals should be set against measurements."}, "notes": ["The energies are the calculation's own, with no measured line to set their scale. In the supercell, the DFT code's search for a lower state of the electrons was off. Satellites, vibrations and surfaces are left out."], "values": {"binding_energy_from_the_fermi_level_eV": 851.32, "counted_from": "the Fermi level"}, "structure": {"cell": {"a": 5.298, "b": 3.489, "c": 5.858, "beta": 90.32}, "sites": [["Ni", "2e", 0.0045, 0.25, 0.3078], ["Pt", "2e", 0.5011, 0.25, 0.1994], ["Si", "2e", 0.1608, 0.25, 0.918], ["Si", "2e", 0.7023, 0.25, 0.5812]], "relaxed_in": "r²SCAN", "starting_structure": "an ordered model of a disordered alloy, made by putting other elements into a structure from the Materials Project or the Crystallography Open Database and relaxing it with the learned potential PET-OMat"}, "ground_state": {"method": "r²SCAN", "program": "dft", "energy_above_hull_meV_per_atom": 0, "magnetic_order": "none"}, "notes_on_the_results": {"notes": ["The same calculation in plain r²SCAN gives 856.69 eV. Part of that difference is the core's own, and alike in all of the element's crystals."]}, "run_times": {"this_property": ["HSE06 single point (8 atoms, 240 k-points): 2.3 min on 16 vCPUs (AMD EPYC).", "HSE06 ΔSCF core-level binding energy from a ground state and a spin-polarised core-hole run (32 atoms, 60 k-points): 25 min on 32 vCPUs (AMD EPYC).", "r²SCAN single point (8 atoms, 240 k-points): 10 s on 4 vCPUs (AMD EPYC).", "r²SCAN ΔSCF core-level binding energy from a ground state and a spin-polarised core-hole run (32 atoms, 60 k-points): 2.2 min on 16 vCPUs (AMD EPYC).", "Together these used 15 vCPU-hours."]}}